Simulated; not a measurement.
{"formula": "Rb2SnBr2F4", "space_group": "I4/mmm", "property": "relaxed structure and formation energy", "method": {"name": "r²SCAN+rVV10", "program": "dft"}, "notes": ["A learned potential took the relaxation's first steps, and DFT finished it. No distortion of lower symmetry was looked for, except any that an order of spins or orbitals brings, so the crystal may be unstable against one.", "The values with spin–orbit coupling rest on a further run, with no atom moved. All the others leave it out.", "The hull is built from a list of measured and predicted phases of these elements, in the same method. Most of those were relaxed by a learned potential and then loosely by DFT, which in a few left the potential's cell as it was.", "The formation energy is relative to bcc Rb, grey Sn, solid Br₂ and F₂ molecules.", "Our list of phases has no other structure of this formula, so none was compared.", "The gap of a halide in r²SCAN+rVV10 is typically 25 to 35% too narrow, by our tests.", "With spin–orbit coupling a gap in r²SCAN+rVV10 is usually too narrow, so it needn't be nearer the real one than the gap without."], "values": {"formation_energy_eV_per_atom": -2.441, "energy_above_hull_meV_per_atom": 59, "cohesive_energy_eV_per_atom": 3.73, "band_gap_eV": 4.09, "gap_is_direct": true, "least_direct_gap_eV": 4.09, "density_g_per_cm3": 4.29, "volume_Å3_per_atom": 22.62, "magnetic_order": "none", "formation_energy_with_spin_orbit_eV_per_atom": -2.438, "band_gap_with_spin_orbit_eV": 3.97, "least_direct_gap_with_spin_orbit_eV": 3.97, "dimensions_of_bonding": 3, "is_polar": false, "nearest_neighbours_Å": {"Sn–F": 1.99, "Sn–Br": 2.56, "Rb–F": 3.28}, "neighbours": {"Rb": "8 F at 3.28 Å and 4 Br at 3.46 Å [distorted RbF₈Br₄ cuboctahedron]", "Sn": "4 F at 1.99 Å and 2 Br at 2.56 Å [SnF₄Br₂ octahedron]", "Br": "1 Sn at 2.56 Å and 4 Rb at 3.46 Å", "F": "1 Sn at 1.99 Å and 4 Rb at 3.28 Å"}, "lowest_mixture_of_other_formulas": [{"formula": "Rb2SnF6", "space_group": "P-3m1", "share_of_atoms": 0.667, "formation_energy_eV_per_atom": -3.051, "structure_is_from": "the Materials Project"}, {"formula": "Rb2SnBr6", "space_group": "Fm-3m", "share_of_atoms": 0.333, "formation_energy_eV_per_atom": -1.399, "structure_is_from": "the Materials Project"}], "energy_above_that_mixture_meV_per_atom": 59}, "structure": {"cell": {"a": 6.877, "c": 8.61}, "sites": [["Rb", "4d", 0, 0.5, 0.25], ["Sn", "2a", 0, 0, 0], ["Br", "4e", 0, 0, 0.2969], ["F", "8h", 0.2043, 0.2043, 0]], "relaxed_in": "r²SCAN+rVV10", "before_relaxation": {"source": "a calculated one from the Alexandria database", "space_group": "I4/mmm", "cell": {"a": 7.113, "c": 8.975}, "sites": [["Rb", "4d", 0, 0.5, 0.25], ["Sn", "2a", 0, 0, 0], ["Br", "4e", 0, 0, 0.2885], ["F", "8h", 0.2011, 0.2011, 0]]}}, "notes_on_the_results": {"notes": ["No moments survive from a start with parallel spins.", "The band gap is direct, at Γ."], "on_the_method": {"known_error": "On compounds with a large volume per atom in our tests, it missed measured formation enthalpies by 0.06 eV per atom and volumes by 1.7% on average. Its competing phases and elements may have used any of our builds. Put on one zero, their energies agreed within 0.13 meV per atom in nine of ten, but about one magnetic run in fifty ended in another state."}}, "run_times": {"relaxation_and_ground_state": ["The learned potential PET-MAD, first guess at the structure, which DFT may not use (9 atoms): 10 s on 4 vCPUs (Intel Xeon).", "r²SCAN+rVV10 single point, 3 runs (9 atoms): from 7 s (3×3×3 k-mesh) to 15 s (192 k-points) on 4 vCPUs (Intel Xeon), summing to 32 s.", "r²SCAN+rVV10 relaxation (9 atoms, 75 k-points, 6 steps): 26 s on 4 vCPUs (Intel Xeon).", "r²SCAN+rVV10 single point with band energies, 2 runs (9 atoms, 75 k-points): 6 s (bands at 10 k-points) and 16 s (bands at 59 k-points) on 4 vCPUs (Intel Xeon).", "r²SCAN+rVV10+SOC single point with band energies (9 atoms, 3×3×3 k-mesh, bands at 9 k-points): 12 s on 4 vCPUs (Intel Xeon).", "r²SCAN+rVV10+SOC single point with band energies (9 atoms, 3×3×3 k-mesh, with a search for the band edges over many further k-points): 9 s on 16 vCPUs (AMD EPYC).", "Together these used 9.2 vCPU-minutes."]}}